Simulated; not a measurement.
{"formula": "ZnMnSnO4", "space_group": "P4_122", "property": "magnetic ordering temperature, exchange couplings and magnons", "method": {"name": "r²SCAN+U (U = 1.7 eV on Mn) fit to collinear orders' energies, with a classical Monte Carlo", "program": "The DFT code and UppASD 6.0.2", "known_error": "On oxides and fluorides with a U it was mostly too low, and came within a quarter of the measured ordering temperature for 7 of 9 in our first test but only 1 of 11 in a second, where it gave 0.1 to 2 times the measured one, and it was far too high for a ferromagnetic iodide."}, "notes": ["The couplings are from the energies of collinear orders, with the relaxed crystal held. 14 runs were made, in cells of up to 56 atoms. The k-meshes have 16 to 36 points.", "The magnons are from linear spin-wave theory without anisotropy.", "The Curie–Weiss temperature is much rougher than an ordering temperature, and can have the wrong sign where couplings compete.", "A coupling's neighbours are the number of such pairs that an atom of its first site has, on average.", "With the same couplings, quantum spins S would have mean-field and Curie–Weiss temperatures (S + 1)/S times as large as these classical ones.", "With a U the couplings and magnons may still be too strong. Classical spins order too low, which can hide that in the temperature.", "The values leave out spin–orbit coupling.", "The remaining notes are on the crystal's structure and ground state.", "In our tests on oxides of divalent Mn or Ni, the gap in r²SCAN with a U was mostly too narrow, by up to 1.8 eV.", "r²SCAN+U can choose the wrong magnetic order, or give one to a crystal that really has none."], "caution": "Some of these results are doubtful; see the notes after them.", "values": {"neel_temperature_K": 27, "mean_field_temperature_K": 50, "curie_weiss_temperature_K": -66, "model_keeps_the_order": true, "magnon_bandwidth_meV": 5.0, "fastest_magnon_speed_km_per_s": 1.6, "mean_spins_with_what_they_induce_μB": {"Mn": 5.0}, "chief_couplings": [{"pair": "Mn–Mn", "distance_Å": 3.8, "neighbours": 2, "spins": "opposed", "J_meV": -3.82}, {"pair": "Mn–Mn", "distance_Å": 3.8, "neighbours": 2, "spins": "opposed", "J_meV": -3.64}, {"pair": "Mn–Mn", "distance_Å": 6.2, "neighbours": 2, "spins": "parallel", "J_meV": -0.36}, {"pair": "Mn–Mn", "distance_Å": 6.2, "neighbours": 4, "spins": "parallel", "J_meV": -0.15}, {"pair": "Mn–Mn", "distance_Å": 6.23, "neighbours": 4, "spins": "parallel", "J_meV": -0.18}]}, "structure": {"cell": {"a": 6.229, "c": 8.743}, "sites": [["Zn", "4a", 0, 0.2292, 0], ["Mn", "4c", 0.2506, 0.2506, 0.375], ["Sn", "4b", 0.5, 0.2383, 0], ["O", "8d", 0.0204, 0.2562, 0.7585], ["O", "8d", 0.259, 0.4763, 0.987]], "relaxed_in": "r²SCAN+U (U = 1.7 eV on Mn)", "starting_structure": "a calculated one from the Open Quantum Materials Database"}, "ground_state": {"method": "r²SCAN+U", "program": "dft", "energy_above_hull_meV_per_atom": 0, "magnetic_order": "antiferromagnetic"}, "notes_on_the_results": {"notes": ["They are fitted to E = −Σ J e·e over pairs of unit vectors, so a positive J favours parallel spins. There are 7 couplings, out to 7.3 Å, which take in those of longer bonds. Of the couplings, 2 are too small to tell from none, and taken as none. The fit has no separate term for one bond within that reach, at 7.26 Å, so its coupling is either missing or taken in by others. The fit misses the energies by 0.04 meV per spin, where those energies span 15 meV per spin.", "All of one atom's couplings add up to: Mn +12.9 meV. In such a sum each counts as positive where it favours this order. In the model, parallel spins lie 15 meV per spin above this order, with the structure held.", "In the model this order is stable against every small turn, so no spiral, canting or other order lies lower."]}, "run_times": {"this_property": ["r²SCAN+U single point, 2 runs (28 atoms, 36 k-points, spin-polarised): 38 to 51 s each on 4 vCPUs (AMD EPYC).", "r²SCAN+U single point, 12 runs (spin-polarised): from 19 s (28 atoms, 36 k-points) to 32 s (56 atoms, 3×3×3 k-mesh) on 16 vCPUs (AMD EPYC), summing to 5.1 min.", "UppASD, classical Heisenberg Monte Carlo temperature scan with the model's ground state and spin waves (4 spins and 28 couplings per cell, supercells of some thousands of spins): 15 s on 16 vCPUs (Intel Xeon).", "Together these used 91 vCPU-minutes."]}}